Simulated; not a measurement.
{"formula": "BiMnS2Br", "space_group": "C2/m", "property": "infrared spectrum", "method": {"name": "r²SCAN, from the harmonic vibrations at Γ and the Born charges, with those charges from Berry phases, and with the electronic permittivity in PBEsol+U (U = 3.9 eV on Mn)", "program": "dft", "known_error": "In our tests of r²SCAN on 200 measured infrared and Raman lines of 41 crystals, half of the frequencies were within 1.6% and nine in ten within 7%, soft ones worst, but no intensity was compared with a measurement; none of those tests was on a magnet."}, "notes": ["By symmetry, the optical modes are 8Ag + 4Bg, seen in Raman spectra alone; and 5Au + 10Bu, seen in infrared spectra alone.", "Only a few kinds of bond are examined in naming a mode's motion, so it may also stretch others.", "The magnetic order has less symmetry than the atoms, and the modes are averaged over its domains, so any splitting that it causes is left out.", "The lines are at their harmonic, transverse frequencies. Stability away from Γ wasn't calculated. Intensities are areas, averaged over directions and for a mole of the formula as it's written. A relative one has the largest as 100, and is null where symmetry forbids the line. Brackets give the direction of the field that is absorbed. Only the main shares of the kinetic energy are given.", "The values leave out spin–orbit coupling.", "The remaining notes are on the crystal's structure and ground state.", "Without spin–orbit coupling, the gap in r²SCAN of a compound of Pb, Bi or Po can be far wider than the real one, as it is in PbTe and Bi₂Te₃.", "With spin–orbit coupling a gap in r²SCAN is usually too narrow, so it needn't be nearer the real one than the gap without.", "r²SCAN can choose the wrong magnetic order, or give one to a crystal that really has none."], "caution": "Some of these results are doubtful; see the notes after them.", "structure": {"cell": {"a": 12.711, "b": 3.938, "c": 9.492, "beta": 91.71}, "sites": [["Bi", "4i", 0.287, 0, 0.1975], ["Mn", "2a", 0, 0, 0], ["Mn", "2c", 0, 0, 0.5], ["S", "4i", 0.0709, 0, 0.7552], ["S", "4i", 0.3629, 0, 0.9462], ["Br", "4i", 0.3652, 0, 0.5633]], "relaxed_in": "r²SCAN", "starting_structure": "a calculated one from the Materials Project"}, "values": {"infrared_active_lines": 15, "strongest_line_cm-1": 128, "its_intensity_km_per_mol": 862, "total_intensity_km_per_mol": 2201, "highest_polar_longitudinal_frequency_cm-1": 311, "lines": [{"frequency_cm-1": 37, "symmetry": "Bg", "relative_intensity": null, "raman_active": true, "kinetic_energy": "Bi 96%"}, {"frequency_cm-1": 49, "symmetry": "Au (∥ b)", "relative_intensity": 8, "raman_active": false, "kinetic_energy": "Br 47%, Bi 32%, Mn 22%"}, {"frequency_cm-1": 59, "symmetry": "Bu (⊥ b)", "relative_intensity": 4, "raman_active": false, "kinetic_energy": "Br 64%, Bi 18%, Mn 16%"}, {"frequency_cm-1": 63, "symmetry": "Ag", "relative_intensity": null, "raman_active": true, "kinetic_energy": "Bi 79%"}, {"frequency_cm-1": 64, "symmetry": "Bu (⊥ b)", "relative_intensity": 10, "raman_active": false, "kinetic_energy": "Br 49%, Bi 38%"}, {"frequency_cm-1": 82, "symmetry": "Au (∥ b)", "relative_intensity": 0, "raman_active": false, "kinetic_energy": "Mn 77%"}, {"frequency_cm-1": 83, "symmetry": "Ag", "relative_intensity": null, "raman_active": true, "kinetic_energy": "Br 78%, Bi 20%"}, {"frequency_cm-1": 87, "symmetry": "Ag", "relative_intensity": null, "raman_active": true, "kinetic_energy": "Bi 86%"}, {"frequency_cm-1": 95, "symmetry": "Bg", "relative_intensity": null, "raman_active": true, "kinetic_energy": "Br 100%"}, {"frequency_cm-1": 104, "symmetry": "Bu (⊥ b)", "relative_intensity": 3, "raman_active": false, "kinetic_energy": "Mn 59%, Br 26%"}, {"frequency_cm-1": 126, "symmetry": "Bu (⊥ b)", "relative_intensity": 9, "raman_active": false, "kinetic_energy": "Mn 90%", "motion": "stretches Mn–S"}, {"frequency_cm-1": 128, "symmetry": "Au (∥ b)", "relative_intensity": 100, "raman_active": false, "kinetic_energy": "S 61%, Mn 34%", "motion": "stretches Mn–S and Bi–S"}, {"frequency_cm-1": 137, "symmetry": "Bu (⊥ b)", "relative_intensity": 53, "raman_active": false, "kinetic_energy": "S 56%, Mn 42%", "motion": "stretches Mn–S and Bi–S"}, {"frequency_cm-1": 137, "symmetry": "Au (∥ b)", "relative_intensity": 0, "raman_active": false, "kinetic_energy": "Mn 53%, Br 30%, S 17%"}, {"frequency_cm-1": 138, "symmetry": "Ag", "relative_intensity": null, "raman_active": true, "kinetic_energy": "Br 97%"}, {"frequency_cm-1": 163, "symmetry": "Bu (⊥ b)", "relative_intensity": 11, "raman_active": false, "kinetic_energy": "Mn 81%, Br 18%"}, {"frequency_cm-1": 176, "symmetry": "Bg", "relative_intensity": null, "raman_active": true, "kinetic_energy": "S 100%", "motion": "stretches Bi–S and Mn–S"}, {"frequency_cm-1": 191, "symmetry": "Ag", "relative_intensity": null, "raman_active": true, "kinetic_energy": "S 96%", "motion": "stretches Bi–S and Mn–S"}, {"frequency_cm-1": 194, "symmetry": "Bu (⊥ b)", "relative_intensity": 2, "raman_active": false, "kinetic_energy": "Mn 52%, S 30%, Bi 18%"}, {"frequency_cm-1": 225, "symmetry": "Bg", "relative_intensity": null, "raman_active": true, "kinetic_energy": "S 97%", "motion": "stretches Bi–S"}, {"frequency_cm-1": 230, "symmetry": "Au (∥ b)", "relative_intensity": 10, "raman_active": false, "kinetic_energy": "S 97%", "motion": "stretches Bi–S"}, {"frequency_cm-1": 255, "symmetry": "Bu (⊥ b)", "relative_intensity": 11, "raman_active": false, "kinetic_energy": "S 90%", "motion": "stretches Bi–S and Mn–S"}, {"frequency_cm-1": 263, "symmetry": "Ag", "relative_intensity": null, "raman_active": true, "kinetic_energy": "S 97%", "motion": "stretches Bi–S"}, {"frequency_cm-1": 276, "symmetry": "Bu (⊥ b)", "relative_intensity": 33, "raman_active": false, "kinetic_energy": "S 77%, Mn 17%", "motion": "stretches Mn–S"}, {"frequency_cm-1": 279, "symmetry": "Ag", "relative_intensity": null, "raman_active": true, "kinetic_energy": "S 94%", "motion": "stretches Mn–S and Bi–S"}, {"frequency_cm-1": 290, "symmetry": "Ag", "relative_intensity": null, "raman_active": true, "kinetic_energy": "S 95%", "motion": "stretches Bi–S"}, {"frequency_cm-1": 304, "symmetry": "Bu (⊥ b)", "relative_intensity": 2, "raman_active": false, "kinetic_energy": "S 91%", "motion": "stretches Bi–S"}]}, "ground_state": {"method": "r²SCAN", "program": "dft", "energy_above_hull_meV_per_atom": 0, "magnetic_order": "antiferromagnetic"}, "notes_on_the_results": {"notes": ["Those differ slightly, which adds to the error of any difference between the runs, and can by itself fail a check.", "HSE06 gave no electronic permittivity. The response to a field didn't converge with the k-points of our usual mesh, and no finer one was run. So PBEsol stood in for HSE06, with a U of 3.9 eV on Mn. In our tests PBEsol+U's value was 8 to 34% above HSE06's in seven magnets, and 81% in one with a narrow gap, so it doesn't compare well with another crystal's in HSE06.", "The Born charges, as means over directions and each element's atoms, are 4.25 for Bi, 2.81 for Mn, −2.63 for S and −1.80 for Br. A line's dipole needn't follow from the mean Born charges, since their principal values run from 2.96 to 5.73 for Bi, from 1.33 to 3.96 for Mn, from −3.50 to −1.68 for S and from −2.14 to −1.42 for Br."]}, "run_times": {"this_property": ["r²SCAN finite-difference Γ-point phonons with their ground state (20 atoms, 36 k-points, spin-polarised): 7.0 min on 16 vCPUs (AMD EPYC).", "r²SCAN single point with Berry-phase polarisation, 31 runs (20 atoms, 60 k-points, spin-polarised): 14 to 42 s each on 16 vCPUs (AMD EPYC), summing to 16 min.", "HSE06 single point (20 atoms, 12 k-points, spin-polarised): 39 s on 16 vCPUs (AMD EPYC).", "HSE06 DFPT permittivity and Born charges with their ground state (20 atoms, 12 k-points, spin-polarised): 32 min on 32 vCPUs (AMD EPYC).", "PBEsol+U single point (20 atoms, 24 k-points, spin-polarised): 20 s on 4 vCPUs (AMD EPYC).", "PBEsol+U single point (20 atoms, 80 k-points, spin-polarised): 18 s on 16 vCPUs (AMD EPYC).", "PBEsol+U single point with band energies, 2 runs (20 atoms, 80 k-points, spin-polarised): 25 s (bands at 30 k-points) and 49 s (bands at 109 k-points) on 16 vCPUs (AMD EPYC).", "PBEsol+U DFPT permittivity and Born charges with their ground state (20 atoms, 12 k-points, spin-polarised): 1.9 min on 16 vCPUs (AMD EPYC).", "PBEsol+U DFPT permittivity and Born charges with their ground state (20 atoms, 36 k-points, further k-points of its own for the field's response, spin-polarised): 89 s on 16 vCPUs (AMD EPYC).", "Together these used 25 vCPU-hours."]}}